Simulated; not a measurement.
{"formula": "CaLa2P2", "space_group": "P4/mbm", "property": "plasma frequency and Fermi velocity", "method": {"name": "r²SCAN+rVV10", "program": "The DFT code and BoltzTraP2 26.3.1", "known_error": "In our tests on 28 metals, its plasma frequencies missed the measured ones by 13% in the median and were mostly too high, most of all in the magnets Fe and FeSn, at 1.7 and 2.6 times the measured."}, "notes": ["BoltzTraP2 interpolated the bands from 216 irreducible k-points. The sums over the Fermi surface are at 300 K, without spin–orbit coupling. The plasma frequency is Drude's, unscreened. All electrons are taken to have one mean free path λ, which isn't calculated. Correlations that make electrons heavier are left out."], "structure": {"cell": {"a": 7.937, "c": 4.108}, "sites": [["Ca", "2a", 0, 0, 0], ["La", "4h", 0.1506, 0.6506, 0.5], ["P", "4g", 0.3423, 0.8423, 0]], "relaxed_in": "r²SCAN+rVV10", "starting_structure": "a calculated one from the Alexandria database"}, "values": {"plasma_frequency_eV": 1.77, "rms_fermi_velocity_1e5_m_per_s": 3.06, "resistivity_times_mean_free_path_1e-16_ohm_m2": 50.6, "lowest_plasma_frequency_eV": 1.69, "highest_plasma_frequency_eV": 1.81, "resistivity_times_mean_free_path_along_best_axis_1e-16_ohm_m2": 46.3, "resistivity_times_mean_free_path_along_worst_axis_1e-16_ohm_m2": 62.0}, "ground_state": {"method": "r²SCAN+rVV10", "program": "dft", "energy_above_hull_meV_per_atom": 19, "magnetic_order": "none"}, "notes_on_the_results": {"notes": ["The plasma frequency is 1.81 eV in the ab plane and 1.69 along c, with a root mean square of 1.77. On their own k-mesh, these sums have 0.33 states per eV and atom at the Fermi level.", "The resistivity times λ is 46.3 × 10⁻¹⁶ Ω m² in the ab plane and 62.0 along c, with a harmonic mean of 50.6."]}, "run_times": {"this_property": ["r²SCAN+rVV10 single point with band energies, 5 runs (10 atoms, 180 k-points): from 7 s (bands at 42 k-points) to 19 s (bands at 320 k-points) on 16 vCPUs (AMD EPYC), summing to 66 s.", "BoltzTraP2, band interpolation and Boltzmann transport, 3 runs (10 atoms, 4 bands): from 2 s (42 irreducible k-points) to 2 s (216 irreducible k-points) on 4 vCPUs (AMD EPYC), summing to 6 s.", "Together these used 18 vCPU-minutes."]}}